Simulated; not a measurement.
{"formula": "LaRuGeF", "space_group": "P4/nmm", "property": "Mössbauer parameters", "of": {"nucleus": "99Ru"}, "method": {"name": "r²SCAN", "program": "dft", "known_error": "In our tests its isomer shifts missed 11 measured ones by 0.06 mm/s on average, of a range of 1.9."}, "notes": ["The parameters are for atoms at rest. Velocities are for the γ ray of 89.4 keV. The coupling is eQVzz, for the excited level's tabulated quadrupole moment Q of +231 mb (Stone, IAEA, INDC(NDS)-0833, 2021).", "The isomer shift is against Ru metal, from the density at the nucleus by a straight line that is fitted to the measured shifts of 11 sites. Four of those are complex ions, which we calculated in salts of our own choice. We haven't compared this nucleus's calculated couplings with measured ones."], "structure": {"origin_choice": 2, "cell": {"a": 4.28, "c": 7.932}, "sites": [["La", "2c", 0.25, 0.25, 0.3135], ["Ru", "2a", 0.75, 0.25, 0], ["Ge", "2c", 0.25, 0.25, 0.8527], ["F", "2b", 0.75, 0.25, 0.5]], "relaxed_in": "r²SCAN", "starting_structure": "a calculated one from the Alexandria database"}, "values": {"sites": {"Ru": {"isomer_shift_mm_per_s": -0.41, "quadrupole_coupling_mm_per_s": 0.62, "Vzz_1e21_V_per_m2": 7.99, "asymmetry": 0, "Vzz_axis": "along c"}}}, "ground_state": {"method": "r²SCAN", "program": "dft", "energy_above_hull_meV_per_atom": 28, "magnetic_order": "none"}, "notes_on_the_results": {"notes": ["By Löwdin's projections, Ru's d orbitals hold 7.51 electrons, and dxy + dx²−y² − (dxz + dyz)/2 − dz² is −0.21, with z along the axis of Vzz. These counts move charge from anions to cations, so they compare only between sites with like neighbours, and to about 0.03 electron. A positive imbalance makes Vzz more positive, but uneven p orbitals, which aren't counted, often outweigh it."]}, "run_times": {"this_property": ["r²SCAN single point with electric field gradients (8 atoms, 2,744 k-points): 17 s on 16 vCPUs (AMD EPYC).", "r²SCAN single point with electric field gradients (8 atoms, 1,280 k-points): 32 s on 4 vCPUs (AMD EPYC).", "r²SCAN single point (8 atoms, 576 k-points): 21 s on 4 vCPUs (AMD EPYC).", "Together these used 8.1 vCPU-minutes."]}}